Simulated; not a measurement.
{"property": "core-level binding energies and their shifts (XPS)", "surface": "bare Pd(111)", "species": "O (oxygen atom), adsorbed whole. It is bonded to 3 Pd of the surface, in a hollow with no atom of the next layer beneath it.", "structure_from": "r²SCAN+rVV10 in our DFT code relaxed it, after a search with a learned potential. It's the lowest structure found in which the adsorbate stays whole, and its reactions, which may lead lower, weren't searched for. In that functional it lies at -4.38 eV from the clean slab and the free adsorbate.", "series": ["Core levels after adsorption of single atoms on bare Pd(111), changing the element", "Core levels after adsorption of OHx on bare Pd(111), changing the number of H", "Core levels after adsorption of O on the close-packed faces of bare metals, changing the metal"], "slab": "The slab was cut from the bulk crystal, with 4 atomic layers. The lowest 2 are held at the bulk's places. Here its cell has 64 Pd and O in all, on 1.05 nm², which makes 0.95 of the added species per nm².", "definition": "A binding energy is the energy that takes one electron out of that atom's core shell, with the other electrons relaxed and the nuclei held, as in the main line of an X-ray photoelectron spectrum (XPS). It counts from the Fermi level. For a shift from a gas, the clean face's work function is added. A shift is this line less the other, so that a positive one is a higher binding energy. Its initial-state part is the change in the depth of the shell's Kohn–Sham level without a hole, and its final-state part is the rest, which is negative where the hole is better screened. Satellites, multiplets and vibrations are left out.", "method": "Plane-wave PAW DFT in VASP 6.6.1, in r²SCAN, RPBE and PBEsol, all on that one structure, with a cutoff of 450 eV, real-space projectors, Gaussian smearing of 0.15 eV, a shifted 3×3 mesh, and the Coulomb kernel cut off across the vacuum. The PAW files are Pd and O. Each energy is the difference of two self-consistent total energies, with and without the hole (ΔSCF). The hole is spherical and has no spin, and the rest of the core is frozen. The runs have no spin. The electron goes to the Fermi level. Our own classical correction, for a charge and its mirror image with the calculated dipole, takes out the repulsion of the hole's periodic images. Charges are Bader's, from critic2, and count the hole's own. They're only a rough guide to a shift, since a hole makes its atom's basin swell, and the border between two atoms of one element moves easily. So a species' gain of Bader electrons overstates what the hole draws from the slab, most of all where its atom is bonded to the surface. A bond here is a distance within about 0.4 Å of the sum of two covalent radii.", "scale": "The calculation gives only differences, so each functional is made to match one measured line of each element, which no shift depends on: O 1s at 539.9 eV in H2O gas (as given by Ozaki et al., 2016); Pd 3d5/2 at 335.08 eV from the Fermi level in palladium (as given by NIST Technical Note 1289).", "known_errors": "Our lab check was on faces of metals, clean and with atoms or small molecules. r²SCAN missed 19 measured shifts of the substrate's own top atoms by 0.07 eV on average, or 20% of their mean size (RPBE by 0.06 eV and PBEsol by 0.06 eV), and by 0.1 at most, and had the right sign in 15 of the 15 of 0.2 eV or more. It missed 34 binding energies by 0.20 eV on average, or 0.05% (RPBE by 0.26 eV and PBEsol by 0.27 eV), and by 0.7 at most. In a change of those from one species or surface to another it missed by 0.29 eV, or 23% of the changes' mean size. That met our own marks. On the molecules by which we chose the PAW files, r²SCAN's shifts differed on average from those of all-electron PySCF, whose whole core relaxes, by 0.03 eV for O (2%; 8 molecules; 0.05 eV in the final-state part alone) and 0.12 eV for Pd (in a shift of only 0.0; 2 molecules; 0.01 eV in the final-state part alone). In tests on Al, Cu or Ru, a line moved by 0.02 eV on average and 0.07 at most with the holes twice as far apart, at the same coverage (6 holes, in PBEsol); by 0.01 eV on average and 0.02 at most with a finer k-mesh (6 holes, in PBEsol); by 0.04 eV on average and 0.14 at most with a cutoff of 600 eV and exact projectors (6 holes, in r²SCAN). At the top of a tall species the holes' distance moved one by 0.11 eV. No thicker slab of a metal was tested. No shift of a surface species from a free molecule was checked against measurements, and such a one also has the error of the face's vacuum level. The lines are for this coverage, and include the field of the species in the other cells. In three PBEsol tests outside metals, a quarter of the coverage moved a line by 0.14 to 0.37 eV, or 14 to 27% of the species' change to the vacuum level. A line also depends on its structure: bonds 0.02 Å shorter moved one molecule's Hf 4f by 0.22 eV.", "substrate": {"about": "Its own lines are of a hole in a supercell of 64 atoms of the bulk crystal, at the slab's calculated lattice. The scales' crystals have lattices of their own, so even a pure metal's line can differ a little from the one that sets its scale.", "binding_energy_eV": {"Pd 3d5/2": {"r²SCAN": 335.09, "RPBE": 335.09, "PBEsol": 335.09}}, "clean_face's_work_function_eV": {"r²SCAN": 5.28, "RPBE": 5.08, "PBEsol": 5.4}, "work_function_with_the_species_in_r²SCAN_eV": 5.4}, "lines": [{"line": "O 1s", "atom": "O1", "which_is": "O, bonded to 3 Pd of the surface", "atoms_like_it_with_itself": 1, "bond_lengths_ang": {"surface Pd": [1.97, 1.98, 1.98]}, "height_over_the_clean_face's_outermost_heavy_atom_ang": 1.1, "binding_energy_eV": {"r²SCAN": 529.44, "RPBE": 529.59, "PBEsol": 529.83}, "shifts": [{"from": "free H2O's O bonded to 2 H", "eV": {"r²SCAN": -5.18, "RPBE": -5.23, "PBEsol": -4.68}, "initial-state_part_in_r²SCAN_eV": 1.84, "final-state_part_in_r²SCAN_eV": -7.02}], "in_r²SCAN": {"bader_charge_without_and_with_the_hole_e": [-0.7, -0.61], "species'_gain_of_bader_electrons_with_the_hole": 0.91, "correction_for_the_hole's_images_already_included_eV": 0.0}}, {"line": "Pd 3d5/2", "atom": "Pd2", "which_is": "surface Pd bonded to 9 Pd, and to O of the species", "atoms_like_it_with_itself": 3, "bond_lengths_ang": {"Pd": "2.71 to 2.88", "species O": [1.98]}, "height_over_the_clean_face's_outermost_heavy_atom_ang": 0.1, "binding_energy_eV": {"r²SCAN": 335.54, "RPBE": 335.49, "PBEsol": 335.47}, "shifts": [{"from": "the substrate's own line", "eV": {"r²SCAN": 0.46, "RPBE": 0.4, "PBEsol": 0.38}, "initial-state_part_in_r²SCAN_eV": 0.37, "final-state_part_in_r²SCAN_eV": 0.09}], "in_r²SCAN": {"bader_charge_without_and_with_the_hole_e": [0.23, 0.33], "correction_for_the_hole's_images_already_included_eV": 0.0}}], "agreement_of_the_functionals": {"shifts_whose_sign_they_agree_on": 2, "shifts_whose_sign_they_disagree_on": 0, "their_mean_span": "0.32 eV, or 11% of the shifts' mean size"}, "clean_face's_top_atoms'_binding_energies_in_r²SCAN_eV": ["Pd bonded to 9 Pd, 0.0 Å deep: 334.83", "Pd bonded to 12 Pd, 2.2 Å deep: 335.02"], "structure": {"about": "In Å, with z along the outward normal. The atoms with lines are numbered, and the rest of the species and the slab's nearest atoms follow.", "cell_ang": [[11.004, 0.0, 0.0], [-5.502, 9.529, 0.0], [0.0, 0.0, 18.0]], "atoms": ["O1 0.00 0.00 0.00", "Pd2 1.44 0.83 -1.07", "Pd -1.43 0.83 -1.07", "Pd 0.00 -1.66 -1.07", "Pd 4.15 0.79 -1.11", "Pd 2.77 3.19 -1.12", "Pd 2.74 1.58 -3.34", "Pd 2.78 -1.61 -1.12", "Pd 0.01 3.21 -1.13", "Pd 1.38 -0.79 -3.37", "Pd 0.00 1.59 -3.37", "Pd -2.77 -1.61 -1.13"]}, "run_times": ["the ground state of a slab in VASP, in PBEsol and then RPBE and then r²SCAN (65 atoms): 1,381 s on 16 vCPUs (AMD EPYC).", "a core hole of a slab in VASP, in PBEsol and then RPBE and then r²SCAN, 2 runs (65 atoms): 1,233 to 4,052 s each on 16 vCPUs (AMD EPYC, Intel Xeon)."]}